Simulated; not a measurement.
{"formula": "AuTa2S6", "space_group": "C2/m", "property": "optical response and colour of a metal", "method": {"name": "r²SCAN+rVV10", "program": "dft", "known_error": "In our tests on 21 metals, its reflectance near 633 nm missed the measured one by 4 percentage points in the median, but by 19 to 28 in copper, TiN and AuAl₂, and in an earlier test by 38 in VN."}, "notes": ["The spectrum is that of independent particles, without local fields or spin–orbit coupling. The free electrons' damping isn't calculated, but taken as 0.1 eV. The transitions between bands are smeared by 0.1 eV, and their lifetimes, which would smooth peaks and dips, are left out.", "A reflectance is a flat surface's at normal incidence, and the colour is that of its mirror reflection in daylight. They and ε are means over polarisations. The film is free-standing and has that mean ε, and the sunlight is AM1.5G. The sphere is far smaller than the wavelength, and a value for a range is a mean over photon energy. The dip is the lowest clear local minimum from 390 to 750 nm, and its place is only rough.", "Local fields would change ε most for light polarised perpendicular to its layers.", "The lowest plasmon is taken as the first energy at which ε₁ rises through zero with an ε₂ under 2, or under 5 if that zero is sharp. The strongest peak of energy loss can lie far higher. Over 8 eV ε₁ often grazes zero, so the plasmon can be many eV wide, and another zero could have counted. Its energy hasn't been tested against measurement."], "values": {"unscreened_plasma_energy_of_free_electrons_eV": 2.1, "least_unscreened_plasma_energy_over_polarisations_eV": 0.54, "polarisation_of_plasmon_and_onset": "in the direction in which the crystal conducts best", "lowest_plasmon_eV": 21.45, "interband_onset_eV": 0.4, "reflectance_percent": {"450 nm": 36, "550 nm": 33, "633 nm": 28, "650 nm": 27}, "permittivity_at_633_nm": {"ε1": 9.2, "ε2": 3.9}, "dip_in_reflectance": {"wavelength_nm": 700, "reflectance_percent": 25}, "interband_ε2": {"0.5 eV": 12, "0.75 eV": 14, "1 eV": 8.5, "1.25 eV": 5.3, "1.5 eV": 6.4, "2 eV": 3.9, "3 eV": 7.7, "5 eV": 9.2}, "colour_CIELAB": {"L*": 63, "a*": -3, "b*": -5, "C*": 6}, "sunlight_absorbed_by_an_opaque_piece_percent": 66, "daylight_through_a_10_nm_film_percent": 50, "width_of_hyperbolic_range_eV": 0.23, "absorption_of_a_small_sphere_in_water_um2_per_um3": {"400 to 700 nm": 8.3, "700 to 1350 nm": 6.9}, "mean_interband_ε2_from_800_to_2500_nm": 9.6}, "structure": {"cell": {"a": 11.989, "b": 3.288, "c": 10.054, "beta": 115.42}, "sites": [["Au", "2a", 0, 0, 0], ["Ta", "4i", 0.3135, 0, 0.7036], ["S", "4i", 0.016, 0, 0.246], ["S", "4i", 0.2215, 0, 0.1329], ["S", "4i", 0.34, 0, 0.4585]], "relaxed_in": "r²SCAN+rVV10", "starting_structure": "a calculated one from the Alexandria database"}, "ground_state": {"method": "r²SCAN+rVV10", "program": "dft", "energy_above_hull_meV_per_atom": 20, "magnetic_order": "none"}, "notes_on_the_results": {"notes": ["The free electrons' plasma energy is 2.10 eV (3.4 along b, 1.1 at 57° from c and 0.5 at 31° from a). The plasmon is given for light polarised in the direction in which the crystal conducts best. That polarisation's ε₁ first rises through zero at 1.33 eV, but with an ε₂ of 4.5 that is too damped to count as a plasmon. With such a loss a zero counts only if its width is under a fifth of its energy, and this one's width is 0.50 eV. The lowest zero that is sharp, or has little loss, is the plasmon at 21.45 eV.", "Up to 8 eV, the mean ε₂ of the transitions between bands has local peaks of 16 at 0.7 eV, 11 at 2.8 eV and 13 at 5.5 eV. For light polarised in the direction in which the crystal conducts best, the ε₂ of the transitions between bands first reaches 1 at 0.40 eV. A clear window, in which it stays under 1 just above the plasmon, is looked for only where the plasmon lies under 5 eV.", "At 633 nm, by axis, ε is 6.7 + 3.9i along b, 8.9 + 1.1i along a and 12 + 6.6i perpendicular to the ab plane. Depending on the polarisation, the reflectance runs from 24 to 35%, a contrast of 11 points.", "Between 0.5 and 5 eV, a small sphere of it in water absorbs with its most prominent peak at 1.24 eV, where its cross-section for each volume is 9.3 μm² per μm³ and ε is −1.7 + 5.3i for the polarisation that absorbs most. By 5 eV that cross-section has risen further, to 23. The sphere's plasmon needs ε₁ near −3.5 and a small ε₂.", "From 0.3 eV, the lowest energy that is looked at, to 0.53 eV the crystal is hyperbolic: ε₁ is negative for one polarisation and positive for another, and in both larger in size than ε₂. The loss matters least at 0.36 eV, where ε is −64 + 24i along b and 13 + 1.7i at 15° from a. Its upper end is set by the negative ε₁, and just beyond it ε is −14 + 16i along b."]}, "run_times": {"this_property": ["r²SCAN+rVV10 single point with independent-particle optics (9 atoms, 400 k-points, 103 bands, k·p interpolation between the k-points): 30 s on 16 vCPUs (AMD EPYC)."]}}